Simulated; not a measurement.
{"formula": "ZrTiCSe", "space_group": "P6_3mc", "property": "relaxed structure and formation energy", "method": {"name": "r²SCAN", "program": "dft", "known_error": "On compounds other than oxides and halides in our tests, it missed measured formation enthalpies by 0.06 eV per atom and volumes by 1.6% on average. Its competing phases and elements may have used any of our builds. Put on one zero, their energies agreed within 0.13 meV per atom in nine of ten, but about one magnetic run in fifty ended in another state."}, "notes": ["A learned potential took the relaxation's first steps, and DFT finished it. No distortion of lower symmetry was looked for, except any that an order of spins or orbitals brings, so the crystal may be unstable against one.", "The hull is built from a list of measured and predicted phases of these elements, in the same method. Most of those were relaxed by a learned potential and then loosely by DFT, which in a few left the potential's cell as it was.", "In our tests the cohesive energies of 22 transition metals missed by 0.4 eV per atom on average, and a compound carries its elements' errors in proportion.", "The states at the Fermi level are averaged over about 0.1 eV.", "Our list of phases has no other structure of this formula, so none was compared."], "values": {"formation_energy_eV_per_atom": -1.277, "energy_above_hull_meV_per_atom": 28, "cohesive_energy_eV_per_atom": 6.41, "band_gap_eV": 0.0, "states_at_fermi_level_per_eV_per_atom": 0.23, "unenhanced_sommerfeld_coefficient_mJ_per_K2_per_mol_of_atoms": 0.54, "density_g_per_cm3": 6.38, "volume_Å3_per_atom": 14.97, "magnetic_order": "none", "dimensions_of_bonding": 3, "is_polar": true, "nearest_neighbours_Å": {"Ti–C": 2.21, "Zr–C": 2.31, "Ti–Se": 2.65}, "neighbours": {"Zr": "3 C at 2.31 Å, 3 Se at 2.78 Å, 3 Ti at 3.01 Å and 6 Zr at 3.38 Å [ZrC₃Se₃ octahedron, angles 75 to 95°]", "Ti": "3 C at 2.21 Å, 3 Se at 2.65 Å, 3 Zr at 3.01 Å and 6 Ti at 3.38 Å [TiC₃Se₃ octahedron, angles 79 to 100°]", "C": "3 Ti at 2.21 Å and 3 Zr at 2.31 Å", "Se": "3 Ti at 2.65 Å and 3 Zr at 2.78 Å"}, "lowest_mixture_of_other_formulas": [{"formula": "Ti2CSe", "space_group": "P6_3/mmc", "share_of_atoms": 0.5, "formation_energy_eV_per_atom": -1.22, "structure_is_by_analogy": true}, {"formula": "Zr2CSe", "space_group": "P6_3/mmc", "share_of_atoms": 0.5, "formation_energy_eV_per_atom": -1.39, "structure_is_by_analogy": true}], "energy_above_that_mixture_meV_per_atom": 28}, "structure": {"cell": {"a": 3.381, "c": 12.1}, "sites": [["Zr", "2b", "1/3", "2/3", 0], ["Ti", "2b", "1/3", "2/3", 0.311], ["C", "2a", 0, 0, 0.3972], ["Se", "2b", "1/3", "2/3", 0.6632]], "relaxed_in": "r²SCAN", "before_relaxation": {"source": "a calculated one from the Open Quantum Materials Database", "space_group": "P6_3mc", "cell": {"a": 3.382, "c": 12.155}, "sites": [["Zr", "2b", "1/3", "2/3", 0], ["Ti", "2b", "1/3", "2/3", 0.3108], ["C", "2a", 0, 0, 0.3969], ["Se", "2b", "1/3", "2/3", 0.6637]]}}, "notes_on_the_results": {"notes": ["Through its 3 C and 3 Se, Zr shares a face with 1 Ti, edges with 6 Zr and 3 Ti, and corners with 9 Ti. Through its 3 C and 3 Se, Ti shares a face with 1 Zr, edges with 3 Zr and 6 Ti, and corners with 9 Zr.", "The formation energy is relative to ω-Zr (lower in r²SCAN than its usual form), ω-Ti (lower in r²SCAN than its usual form), graphite and trigonal Se.", "No lower state came from starting with parallel spins.", "Its electrons could fill whole bands, but these overlap the next by at least 0.79 eV."]}, "run_times": {"relaxation_and_ground_state": ["The learned potential PET-MAD, first guess at the structure, which DFT may not use (8 atoms): 18 s on 4 vCPUs (AMD EPYC).", "r²SCAN single point, 5 runs (8 atoms): from 8 s (363 k-points, light settings) to 20 s (900 k-points) on 4 vCPUs (AMD EPYC), summing to 67 s.", "r²SCAN relaxation (8 atoms, 363 k-points, 7 steps): 21 s on 4 vCPUs (AMD EPYC).", "r²SCAN relaxation (8 atoms, 900 k-points, 4 steps): 10 s on 16 vCPUs (AMD EPYC).", "r²SCAN single point with band energies (8 atoms, 576 k-points, bands at 180 k-points): 31 s on 4 vCPUs (AMD EPYC).", "Together these used 12 vCPU-minutes."]}}